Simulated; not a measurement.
{"formula": "MgPd6As", "space_group": "P4/mmm", "property": "Bader charges", "method": {"name": "r²SCAN, with Bader's analysis of the density", "program": "our DFT code", "known_error": "In our tests on over 100 crystals, our DFT code's and VASP's mean charges of an element differed by 0.01 e in the median, and by about 0.3 e at most, in perchlorates, where our DFT code's match a calculation with all the electrons."}, "notes": ["Sites are numbered by element in the order of the structure's list, and are given only where an element's atoms differ by 0.05 e or more.", "A Bader charge is not an oxidation state: in a salt it's usually smaller, and in an alloy it also counts how the atoms share the space.", "Our own script averages the atoms' charges, and gives any maximum of the density on a bond between two like atoms of a non-metal or metalloid to those atoms.", "Electrons between the atoms, as in an electride, count as an atom's unless the density has a maximum there."], "structure": {"cell": {"a": 3.909, "c": 7.904}, "sites": [["Mg", "1a", 0, 0, 0], ["Pd", "1c", 0.5, 0.5, 0], ["Pd", "1d", 0.5, 0.5, 0.5], ["Pd", "4i", 0, 0.5, 0.2538], ["As", "1b", 0, 0, 0.5]], "relaxed_in": "r²SCAN", "starting_structure": "a calculated one from the Alexandria database"}, "values": {"mean_charges_e": {"Mg": 1.62, "Pd": -0.3, "As": 0.21}, "charges_of_unlike_sites_e": {"Pd1": -0.56, "Pd2": -0.07, "Pd3": -0.3}, "mean_basin_volumes_Å3": {"Mg": 5.4, "Pd": 16.7, "As": 15.0}}, "ground_state": {"method": "r²SCAN", "program": "our DFT code", "energy_above_hull_meV_per_atom": 111, "magnetic_order": "none"}, "run_times": {"this_property": ["Our DFT code, r²SCAN single point with Bader charges (8 atoms, 810 k-points): 17 s on 4 vCPUs (AMD EPYC)."]}}